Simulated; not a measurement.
{"material": "amorphous Al₃₅Hf₃₅Zr₃₀ oxide", "nominal_atomic_percent": {"Al": 12.39, "Hf": 12.39, "O": 64.6, "Zr": 10.62}, "how_its_cells_were_made": "The learned potential PET-MAD-S 1.6 cooled 6 melts of about 97 atoms (starting temperature 4100 to 4500 K) at 90 to 99 K/ps, with its pressure corrected to DFT's, to 45% of their starting temperature, and then to 300 K in a few ps. VASP, in r²SCAN+rVV10 without spin, then relaxed each glass's atoms and volume at 0 K. Springs kept the hot anions from pairing. So fast a quench leaves more disorder than a real glass has, and the composition may really crystallise or unmix.", "cell": "Number 6 of 6. One cell's values scatter about the glass's.", "atoms_in_the_cell": {"Al": 12, "Hf": 12, "O": 62, "Zr": 10}, "structure": {"method": "A learned potential's quench, last relaxed in r²SCAN+rVV10 by our DFT code.", "cubic_cell_side_angstrom": 10.634, "positions_angstrom": {"Al": [[3.31, 7.26, 0.57], [8.5, 9.38, 2.4], [6.7, 5.16, 5.69], [3.63, 5.05, 5.87], [7.16, 0.26, 0.09], [9.75, 0.58, 9.25], [4.52, 10.18, 1.43], [2.28, 5.89, 3.64], [8.69, 8.55, 8.29], [8.09, 2.88, 3.76], [10.07, 1.35, 1.25], [4.53, 10.62, 4.76]], "Hf": [[7.14, 0.71, 7.25], [8.71, 4.13, 0.9], [10.0, 5.36, 8.86], [4.89, 7.32, 3.14], [9.6, 2.93, 6.78], [1.83, 3.79, 0.9], [8.17, 6.34, 3.44], [4.71, 3.47, 3.7], [5.54, 6.88, 8.57], [7.72, 7.29, 0.42], [1.03, 8.13, 9.04], [2.58, 1.85, 6.31]], "O": [[3.09, 0.42, 0.8], [1.59, 7.78, 0.37], [3.49, 2.98, 2.05], [9.78, 6.99, 10.59], [6.88, 5.57, 7.39], [2.82, 4.37, 4.4], [9.91, 10.59, 2.39], [7.31, 7.92, 9.15], [2.99, 7.05, 2.44], [0.7, 2.03, 6.83], [3.94, 10.48, 3.08], [8.98, 2.6, 2.2], [1.31, 5.93, 8.99], [3.22, 10.18, 5.89], [7.9, 9.35, 0.73], [10.57, 9.29, 5.49], [6.62, 0.41, 9.06], [9.02, 1.95, 4.97], [7.24, 2.76, 7.03], [0.77, 6.71, 4.13], [8.12, 5.4, 9.79], [2.09, 9.74, 8.93], [9.11, 1.04, 7.69], [3.46, 1.32, 7.93], [1.69, 7.76, 7.02], [6.84, 3.36, 0.08], [3.48, 6.71, 4.87], [4.99, 5.27, 2.69], [2.51, 3.16, 9.73], [9.55, 5.3, 2.37], [5.0, 8.8, 4.55], [7.3, 5.42, 1.63], [3.68, 7.25, 9.39], [2.89, 3.83, 6.99], [0.98, 2.15, 1.77], [8.0, 4.51, 4.61], [3.36, 5.31, 0.36], [5.91, 0.47, 1.19], [5.45, 8.29, 7.09], [1.42, 5.17, 2.22], [8.66, 7.31, 5.19], [8.12, 9.84, 4.06], [9.94, 9.46, 9.12], [8.74, 1.11, 0.02], [6.07, 0.14, 5.65], [3.87, 1.78, 4.61], [9.84, 7.27, 7.89], [5.21, 4.3, 5.48], [9.38, 7.84, 2.48], [9.13, 3.46, 8.7], [7.97, 9.42, 6.96], [1.29, 1.03, 4.32], [4.53, 8.45, 1.27], [5.16, 4.68, 9.17], [6.91, 7.76, 2.53], [5.82, 6.6, 0.04], [4.02, 6.11, 7.25], [6.43, 2.68, 3.34], [10.59, 4.32, 0.09], [0.48, 1.16, 10.15], [6.36, 6.63, 4.71], [10.2, 4.87, 6.84]], "Zr": [[2.43, 0.94, 9.59], [2.56, 1.29, 2.78], [7.05, 3.91, 8.69], [5.44, 4.76, 0.72], [10.08, 0.21, 4.48], [3.07, 4.96, 8.79], [0.28, 6.77, 1.68], [6.95, 8.69, 5.37], [3.56, 8.23, 6.31], [10.62, 7.33, 5.84]]}}, "density": {"method": "The volume that VASP's r²SCAN+rVV10 gave after the learned potential's quench.", "known_error": "It was 4% from the measured density (root mean square) in 45 oxide glasses and dense films.", "g_per_cm3": 6.03}, "thermal_conductivity": {"method": "Calculated by the harmonic theory of Allen and Feldman, in r²SCAN+rVV10 without spin, by our plane-wave PAW DFT code. That relaxed the cell's atoms again at its volume, to 0.003 eV/Å, and found its force constants by perturbation theory, at 500 eV and Γ. They were interpolated to 4×4×4 wavevectors, with the long-ranged forces of the Born charges. A mode's diffusivity sums its couplings to the others by the heat flux, and we gave that sum's delta function a Gaussian's standard deviation of 1.3 meV, which is four spacings of the lower half of the modes. The modes have Bose–Einstein statistics, and the structure is frozen at every temperature. Anharmonicity, the long free paths of sound waves, any electrons' heat and a film's interfaces are left out.", "known_error": "It usually reads low, and it failed its check on films. For about 55 bulk oxide glasses at room temperature, it gave a median 0.8 of the measured value, and 0.65 to 1.1 for eight in ten. About a quarter of those were measured as diffusivities, which we multiplied by our own heat capacities. For 19 oxide and nitride films the median was 0.8 too, but that range was 0.5 to 1.6, and it predicted the changes between one laboratory's films no better than assuming none. In–Zn and In–Ga–Zn oxides read 0.45 to 0.75, and no oxide of Hf or Zr could be checked. Other temperatures are nearly unchecked, and the cold values can be much lower still, as Si₃N₄'s was at 100 K.", "at_300_k_w_per_m_k": 0.836, "along_x_y_and_z_at_300_k_w_per_m_k": [0.851, 0.755, 0.901], "by_temperature_w_per_m_k": {"100 K": 0.364, "150 K": 0.532, "200 K": 0.664, "250 K": 0.763, "300 K": 0.836, "400 K": 0.929, "500 K": 0.983, "600 K": 1.02}}, "dielectric_response": {"method": "Perturbation theory in r²SCAN+rVV10 by our DFT code, on a shifted 2×2×2 mesh, with the ions' part from the harmonic modes at Γ. One soft mode can dominate that part in a cell.", "known_error": "These weren't themselves checked against measurements. In 356 oxide cells both constants were a median 2% above those of a method in VASP, whose static constant erred by about 25% against measured oxides. That one was 1.6 to 1.8 times too high for five of nine films with much La or Zr, and only 0.4 to 0.6 of the four highest measured constants, those of Nb₂O₅, SrTa₂O₆, LaLuO₃ and a bismuth borate.", "electronic_dielectric_constant": 3.81, "static_dielectric_constant": 15.7, "mean_born_charges_e": {"Al": 2.93, "Hf": 4.69, "O": -2.27, "Zr": 4.91}}, "run_times": ["r²SCAN+rVV10 relaxation, perturbation theory with a field and Allen–Feldman sums in our DFT code (96 atoms): 574 s on 16 vCPUs (AMD EPYC)."]}